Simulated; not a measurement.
{"formula": "Rb2CeW3O12", "space_group": "R-3m", "property": "spin–orbit splittings at the band edges", "method": {"name": "r²SCAN with spin–orbit coupling", "program": "dft", "known_error": "In our tests on 11 semiconductors with no atom heavier than tellurium, r²SCAN's split-off energies were typically 5% under the measured ones (in Carrier and Wei, arXiv:cond-mat/0403409), while its gaps are usually too narrow, and its spin splittings have had only one test against measurement (Sakano et al., arXiv:1205.3005)."}, "notes": ["The bands, and so the gap, were made self-consistent with spin–orbit coupling, with no atom moved.", "The crystal has an inversion, which with time reversal keeps every level twofold, so no band's spins are split.", "Coordinates of k are in the reciprocal axes of the conventional cell.", "The remaining notes are on the crystal's structure and ground state.", "The gap in r²SCAN is typically 20 to 30% too narrow, by our tests.", "With spin–orbit coupling a gap in r²SCAN is usually too narrow, so it needn't be nearer the real one than the gap without."], "caution": "Some of these results are doubtful; see the notes after them.", "structure": {"cell": {"a": 7.365, "c": 18.797}, "sites": [["Rb", "6c", 0, 0, 0.3716], ["Ce", "3a", 0, 0, 0], ["W", "9d", 0.5, 0, 0.5], ["O", "18h", 0.122, 0.878, 0.1779], ["O", "18h", 0.1445, 0.8555, 0.9325]], "relaxed_in": "r²SCAN", "starting_structure": "a calculated one from the Alexandria database"}, "values": {"r²SCAN_gap_without_the_coupling_eV": 2.17, "r²SCAN_gap_with_the_coupling_eV": 2.04, "valence_top_at": "zone-boundary point k = (0, 0, 1.5)", "conduction_bottom_at": "zone-boundary point k = (0, 0, 1.5)", "valence_spin_splitting_meV": 0, "valence_spin_splitting_coefficient_α_eV_Å": 0, "conduction_spin_splitting_meV": 0, "conduction_spin_splitting_coefficient_α_eV_Å": 0}, "ground_state": {"method": "r²SCAN", "program": "dft", "energy_above_hull_meV_per_atom": 64, "magnetic_order": "none"}, "notes_on_the_results": {"notes": ["Without the coupling, the valence edge at the zone-boundary point k = (0, 0, 1.5) has three levels within 114 meV. With it, the second pair of levels there lies 106 meV lower than the first, and the third 162 meV lower. The closest fit to one threefold level has a split-off energy of 76 meV. That doesn't count as a value, since without the coupling another level lies 509 meV lower, and the coupling here may be strong enough to mingle the two.", "Without the coupling, the conduction edge at the zone-boundary point k = (0, 0, 1.5) has three levels within 20 meV. With it, the second pair of levels there lies 73 meV higher than the first, and the third 94 meV higher. The closest fit to one threefold level has a split-off energy of 82 meV. That doesn't count as a value, since they may be unrelated f levels of Ce."]}, "run_times": {"this_property": ["r²SCAN+SOC single point with band energies (18 atoms, 3×3×3 k-mesh, with a search for the band edges over many further k-points): 14 s on 16 vCPUs (Intel Xeon)."]}}